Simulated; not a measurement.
{"formula": "Sr2Ir4ZnSn3", "space_group": "P-4m2", "property": "optical response and colour of a metal", "method": {"name": "r²SCAN", "program": "dft", "known_error": "In our tests on 21 metals, its reflectance near 633 nm missed the measured one by 4 percentage points in the median, but by 19 to 28 in copper, TiN and AuAl₂, and in an earlier test by 38 in VN."}, "notes": ["The spectrum is that of independent particles, without local fields or spin–orbit coupling. The free electrons' damping isn't calculated, but taken as 0.1 eV. The transitions between bands are smeared by 0.1 eV, and their lifetimes, which would smooth peaks and dips, are left out.", "A reflectance is a flat surface's at normal incidence, and the colour is that of its mirror reflection in daylight. They and ε are means over polarisations. The film is free-standing and has that mean ε, and the sunlight is AM1.5G. The sphere is far smaller than the wavelength, and a value for a range is a mean over photon energy.", "The lowest plasmon is taken as the first energy at which ε₁ rises through zero with an ε₂ under 2, or under 5 if that zero is sharp. The strongest peak of energy loss can lie far higher. Over 8 eV ε₁ often grazes zero, so the plasmon can be many eV wide, and another zero could have counted. Its energy hasn't been tested against measurement."], "structure": {"cell": {"a": 4.43, "c": 10.913}, "sites": [["Sr", "2g", 0, 0.5, 0.2518], ["Ir", "1a", 0, 0, 0], ["Ir", "1b", 0.5, 0.5, 0], ["Ir", "2g", 0, 0.5, 0.6281], ["Zn", "1c", 0.5, 0.5, 0.5], ["Sn", "1d", 0, 0, 0.5], ["Sn", "2g", 0, 0.5, 0.8698]], "relaxed_in": "r²SCAN", "starting_structure": "a calculated one from the Alexandria database"}, "values": {"unscreened_plasma_energy_of_free_electrons_eV": 3.51, "least_unscreened_plasma_energy_over_polarisations_eV": 2.95, "polarisation_of_plasmon_and_onset": "across c", "lowest_plasmon_eV": 13.09, "interband_onset_eV": null, "reflectance_percent": {"450 nm": 52, "550 nm": 55, "633 nm": 57, "650 nm": 57}, "permittivity_at_633_nm": {"ε1": -2.7, "ε2": 20}, "interband_ε2": {"0.5 eV": 63, "0.75 eV": 43, "1 eV": 34, "1.25 eV": 26, "1.5 eV": 24, "2 eV": 20, "3 eV": 9.3, "5 eV": 4.8}, "plasmonic_quality_−ε1/ε2_at_633_nm": 0.13, "colour_CIELAB": {"L*": 79, "a*": 0, "b*": 3, "C*": 3}, "sunlight_absorbed_by_an_opaque_piece_percent": 42, "daylight_through_a_10_nm_film_percent": 26, "width_of_hyperbolic_range_eV": 0.0, "absorption_of_a_small_sphere_in_water_um2_per_um3": {"400 to 700 nm": 20, "700 to 1350 nm": 5.3}, "mean_interband_ε2_from_800_to_2500_nm": 36}, "ground_state": {"method": "r²SCAN", "program": "dft", "energy_above_hull_meV_per_atom": 15, "magnetic_order": "none"}, "notes_on_the_results": {"notes": ["The free electrons' plasma energy is 3.51 eV (3.8 across c and 3.0 along c). The plasmon is given for light polarised across c, where the crystal conducts best. That polarisation's ε₁ first rises through zero at 0.89 eV, but with an ε₂ of 23 that is too damped to count as a plasmon. The lowest zero that is sharp, or has little loss, is the plasmon at 13.09 eV.", "Up to 8 eV, the mean ε₂ of the transitions between bands has a local peak of 64 at 0.5 eV. For light polarised across c, the ε₂ of the transitions between bands is already over 1 at 0.3 eV, the lowest energy that is looked at, so no onset is given. A clear window, in which it stays under 1 just above the plasmon, is looked for only where the plasmon lies under 5 eV.", "At 633 nm, depending on the polarisation, it reflects 58% across c and 55% along c, a contrast of 3 points.", "Between 0.5 and 5 eV, a small sphere of it in water absorbs with its most prominent peak at 4.24 eV, where its cross-section for each volume is 72 μm² per μm³ and ε is −1.6 + 4.8i for the polarisation that absorbs most. The sphere's plasmon needs ε₁ near −3.5 and a small ε₂.", "From 3.73 eV to 4.71 eV, ε₁ is negative for one polarisation and positive for another, and that is the widest of several such stretches. But to count as hyperbolic it has to be larger in size than ε₂ in both, and no such range is 0.05 eV wide. Within that stretch it comes nearest at 4.00 eV, where ε is −2.4 + 6.0i across c and 1.5 + 5.8i along c."]}, "run_times": {"this_property": ["r²SCAN single point with independent-particle optics (10 atoms, 294 k-points, 147-point k-mesh for the optics, 166 bands, k·p interpolation between the k-points): 2.0 min on 4 vCPUs (AMD EPYC)."]}}